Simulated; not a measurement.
{"material": "amorphous SiO₂/largely crystalline HfO₂ with an oxide layer of 75% Po and 25% Lu", "family": "dipole layers between amorphous silica and largely crystalline hafnia", "design": {"dopant": "Lu", "codopant": "Po", "share": 75}, "added_cations_1e14_per_cm2": {"Lu": 1.81, "Po": 5.44}, "method": "Learned potentials made this structure. NEP89 quenched the two films, and PET-MAD relaxed them, and then, with every mass set to 25 u, melted the middle of the stack at 5000 K, held it at 3200 K for 4.5 ps, cooled it to 1400 K in 9 ps and then to 100 K, and relaxed it. r²SCAN at 500 eV (PAW, Γ point, dipole correction) then relaxed it for up to 12 steps, towards 0.12 eV/Å. Atoms tagged 0 stayed where the potentials put them, and those tagged 2 moved as one body. The undoped stacks' and crystalline oxides' values were calculated beforehand in the DFT code, with the same PAW files. A threshold shift is the vacuum step of a blank, which is the same stack with a layer of HfO₂, less this stack's.", "check_against_measurements": "This method missed its check: for six elements, differences between mean shifts were 0.32 V off, where 0.25 was allowed and predicting no change gives 0.44. That supports a large change's direction, and not its size. The other quantities are unchecked. No measured shift was compared for Lu. No measured shift was compared for Po.", "limits": "There is no silicon channel, gate metal or fixed charge, and the layer was put at the interface by hand. The potentials have no explicit long-range electrostatics. PET-MAD's energies favour large dipoles more than r²SCAN's do, so it probably exaggerates differences between layers. The slab's free faces can set its gap. The melt's height is fixed by an assumed volume for each oxide, which the added thickness mostly repeats.", "note": "This is one small glass. Its step scatters from glass to glass by 0.6 to 1.2 V, depending on the layer, so only the mean of many is a prediction. A state's shares are as the DFT code divides it among the atoms, and another division would give other shares.", "zero_of_the_shifts": "The blank only adds HfO₂ to HfO₂, which should shift nothing, yet its vacuum step lies 0.26 ± 0.05 V from that of the stack with no layer, for an unknown cause. So the zero of these shifts is unsure by about that much, and those from the blank were mostly more negative than the measured ones.", "threshold_shift_of_all_cells_V": {"mean": -0.796, "standard_error": 0.071, "cells": 125, "mean_from_the_stack_with_no_layer": -0.527}, "r2SCAN": {"vacuum_step_hafnia_less_silica_eV": -1.531, "slab_gap_eV": 1.505, "highest_filled_state_shares": {"O": 0.39, "Si": 0.01, "Hf": 0.01, "Lu": 0.0, "Po": 0.59}, "lowest_empty_state_shares": {"O": 0.49, "Si": 0.02, "Hf": 0.01, "Lu": 0.0, "Po": 0.47}, "threshold_shift_V": 0.764, "largest_force_left_eV_per_angstrom": 0.949, "dopants": {"Lu": {"effective_coordination_number": 5.08, "oxygen_bond_angstrom": 2.212, "share_of_its_oxygens_on_Si": 0.22, "share_of_its_oxygens_on_Hf": 0.56}, "Po": {"effective_coordination_number": 3.56, "oxygen_bond_angstrom": 2.104, "share_of_its_oxygens_on_Si": 0.26, "share_of_its_oxygens_on_Hf": 0.47}}, "Si_O_Si_bridges": 40, "oxygens_on_one_Si": 16, "O_O_bonds": 1}, "structure_from_the_learned_potentials": {"cell_angstrom": [10.5, 10.5, 30.0], "elements": "O Si Si O O Si Si O O Si O O O O O O Si Si O O O O O Si O O O O O Si O O Si Si Si O O O O O Si O Si O O Si O Si O O O O O O Si Si Si O Si O Si O O O O O Si Si Si O O O O O Hf O O O O O Hf O Hf O Hf O O O O Hf O O O O O Hf O Hf Hf O Hf O O Hf Hf O O O O Hf O O Hf O O Hf Hf O Hf Hf O Hf Hf O O O Hf O O O O Hf O Hf O O Hf Hf O O O O O O Lu O Po O O O Po O O O O Po Po Po O O Po Lu O O O O O", "tags": "10001001011011011111001100001111101001110010110010011001110010110010011122221221212122121122222112222121121211221221121211111121211221122211111111111111111111111111111", "positions_angstrom": [[10.296, 4.054, 9.843], [0.858, 0.258, 6.886], [0.683, 7.931, 6.538], [0.767, 7.976, 8.168], [10.427, 8.816, 14.42], [5.648, 7.048, 6.793], [1.409, 3.101, 6.951], [7.59, 4.726, 16.488], [6.904, 7.275, 5.74], [1.398, 2.154, 12.9], [9.887, 9.138, 9.958], [8.52, 2.298, 8.414], [6.694, 4.824, 12.556], [0.69, 6.404, 10.107], [2.857, 6.079, 8.258], [6.68, 10.412, 12.254], [4.684, 4.732, 19.551], [8.208, 4.281, 12.329], [10.265, 6.01, 14.661], [2.155, 9.105, 10.265], [10.346, 3.455, 6.693], [1.143, 9.414, 6.004], [7.939, 10.217, 15.528], [10.391, 7.457, 15.454], [4.306, 6.373, 6.137], [8.108, 4.556, 7.192], [7.948, 8.412, 7.825], [8.141, 2.042, 5.94], [4.572, 0.815, 11.185], [7.73, 2.662, 9.806], [8.827, 3.912, 13.789], [2.524, 9.826, 14.845], [2.856, 8.362, 11.521], [8.178, 8.204, 6.204], [6.038, 0.232, 10.76], [1.36, 10.481, 8.409], [1.685, 6.778, 6.01], [1.183, 2.316, 11.289], [6.216, 9.435, 9.815], [1.692, 8.566, 12.668], [8.206, 0.493, 6.494], [6.148, 6.028, 7.941], [2.223, 6.755, 17.188], [6.993, 0.261, 7.589], [9.076, 6.038, 18.813], [1.297, 9.588, 13.846], [1.627, 2.932, 8.538], [8.802, 3.104, 7.017], [9.754, 10.145, 10.984], [5.395, 8.51, 7.522], [6.852, 3.969, 9.443], [8.326, 2.991, 11.309], [9.186, 5.457, 11.74], [9.749, 0.4, 7.008], [2.838, 5.842, 6.664], [1.255, 3.365, 10.035], [9.803, 5.557, 10.238], [7.831, 7.938, 12.751], [6.639, 9.308, 8.257], [1.596, 1.596, 6.318], [10.179, 4.369, 14.585], [2.412, 4.269, 6.378], [4.213, 8.881, 12.205], [6.802, 1.4, 10.034], [9.667, 7.594, 6.015], [8.064, 9.692, 5.499], [2.281, 5.999, 9.819], [0.899, 9.18, 9.259], [7.376, 5.182, 8.509], [8.562, 6.0, 9.292], [8.633, 2.022, 17.526], [2.39, 4.476, 10.394], [4.648, 6.419, 22.689], [4.318, 8.169, 24.5], [3.17, 9.919, 24.074], [7.127, 4.669, 24.454], [8.542, 7.961, 20.459], [9.572, 8.172, 24.497], [7.17, 9.923, 22.495], [3.547, 9.941, 18.696], [0.506, 1.17, 22.968], [6.054, 9.889, 18.716], [5.763, 4.669, 22.976], [1.265, 6.916, 18.532], [3.173, 2.919, 24.072], [1.875, 4.675, 24.45], [3.878, 6.156, 19.541], [7.176, 6.413, 22.493], [0.118, 0.6, 16.601], [7.475, 9.752, 20.291], [4.646, 2.919, 22.681], [4.644, 9.922, 22.69], [9.897, 6.423, 22.684], [1.874, 1.17, 24.44], [9.571, 4.675, 24.501], [10.306, 1.126, 18.632], [5.97, 8.223, 20.794], [8.426, 6.42, 24.077], [5.761, 1.172, 22.979], [9.569, 1.165, 24.496], [8.424, 2.92, 24.082], [5.36, 9.313, 15.966], [1.92, 2.923, 22.488], [8.892, 4.249, 17.761], [7.252, 8.806, 16.89], [7.176, 2.92, 22.496], [10.07, 3.056, 19.488], [9.896, 2.924, 22.692], [0.752, 1.104, 20.811], [4.751, 8.135, 19.187], [9.89, 9.92, 22.679], [7.13, 8.169, 24.446], [3.573, 9.847, 16.545], [1.92, 9.917, 22.487], [1.925, 6.419, 22.488], [8.359, 2.873, 20.653], [7.695, 6.019, 20.406], [4.315, 1.174, 24.5], [2.027, 9.905, 20.364], [3.173, 6.418, 24.075], [9.399, 7.772, 16.696], [1.733, 2.869, 20.294], [2.035, 6.558, 20.443], [3.632, 3.557, 19.898], [1.175, 4.761, 20.786], [8.511, 9.415, 18.417], [0.511, 4.674, 22.973], [3.248, 1.099, 20.6], [1.877, 8.172, 24.444], [2.997, 2.168, 13.242], [5.03, 4.36, 18.012], [8.424, 9.919, 24.076], [7.127, 1.174, 24.455], [9.91, 7.986, 18.899], [1.686, 2.182, 18.384], [4.317, 4.665, 24.495], [0.51, 8.173, 22.969], [5.759, 8.171, 22.976], [0.675, 8.077, 20.791], [6.135, 1.054, 20.801], [8.768, 4.728, 21.307], [3.897, 1.254, 16.656], [0.662, 9.754, 18.868], [6.264, 7.255, 18.062], [3.308, 3.306, 17.018], [0.813, 0.636, 13.355], [5.904, 8.023, 13.863], [4.63, 4.012, 15.346], [7.065, 7.372, 15.441], [7.507, 3.845, 19.204], [4.528, 0.718, 13.246], [0.811, 3.43, 13.753], [8.72, 0.878, 20.148], [3.53, 7.741, 17.356], [10.166, 3.772, 16.09], [4.781, 1.188, 19.239], [4.827, 4.232, 13.341], [9.099, 1.431, 15.639], [1.412, 7.509, 15.999], [4.98, 6.266, 14.236], [8.662, 9.759, 12.762], [5.82, 5.687, 16.433], [5.754, 2.345, 13.367], [3.221, 8.28, 20.583], [5.824, 4.956, 20.706], [3.121, 6.864, 10.911], [2.484, 5.224, 16.909]]}, "structure_after_r2SCAN": {"cell_angstrom": [10.5, 10.5, 30.0], "elements": "O Si Si O O Si Si O O Si O O O O O O Si Si O O O O O Si O O O O O Si O O Si Si Si O O O O O Si O Si O O Si O Si O O O O O O Si Si Si O Si O Si O O O O O Si Si Si O O O O O Hf O O O O O Hf O Hf O Hf O O O O Hf O O O O O Hf O Hf Hf O Hf O O Hf Hf O O O O Hf O O Hf O O Hf Hf O Hf Hf O Hf Hf O O O Hf O O O O Hf O Hf O O Hf Hf O O O O O O Lu O Po O O O Po O O O O Po Po Po O O Po Lu O O O O O", "tags": "10001001011011011111001100001111101001110010110010011001110010110010011122221221212122121122222112222121121211221221121211111121211221122211111111111111111111111111111", "positions_angstrom": [[10.333, 3.955, 9.931], [0.858, 0.258, 6.886], [0.683, 7.931, 6.538], [0.767, 7.976, 8.168], [10.552, 8.458, 14.422], [5.648, 7.048, 6.793], [1.409, 3.101, 6.951], [7.682, 4.184, 16.261], [6.904, 7.275, 5.74], [1.531, 1.846, 12.845], [9.865, 9.297, 9.846], [8.52, 2.298, 8.414], [6.781, 4.571, 12.71], [0.693, 6.327, 10.104], [2.857, 6.079, 8.258], [6.807, 10.219, 12.168], [4.749, 4.112, 19.394], [8.288, 4.098, 12.353], [10.466, 5.67, 14.532], [2.168, 9.055, 10.238], [10.346, 3.455, 6.693], [1.143, 9.414, 6.004], [7.68, 9.896, 15.768], [10.555, 7.087, 15.365], [4.306, 6.373, 6.137], [8.108, 4.556, 7.192], [7.948, 8.412, 7.825], [8.141, 2.042, 5.94], [4.615, 0.654, 11.273], [7.689, 2.619, 9.785], [9.01, 3.589, 13.718], [2.616, 9.507, 14.734], [2.858, 8.262, 11.462], [8.178, 8.204, 6.204], [6.1, 0.168, 10.768], [1.36, 10.481, 8.409], [1.685, 6.778, 6.01], [1.338, 2.147, 11.249], [6.241, 9.396, 9.794], [1.657, 8.329, 12.568], [8.206, 0.493, 6.494], [6.148, 6.028, 7.941], [2.317, 6.218, 17.065], [6.993, 0.261, 7.589], [9.167, 5.469, 18.67], [1.326, 9.319, 13.797], [1.627, 2.932, 8.538], [8.802, 3.104, 7.017], [9.57, 10.379, 10.816], [5.395, 8.51, 7.522], [6.852, 3.969, 9.443], [8.338, 2.879, 11.259], [9.205, 5.331, 11.774], [9.749, 0.4, 7.008], [2.838, 5.842, 6.664], [1.295, 3.27, 10.066], [9.813, 5.463, 10.274], [7.346, 7.447, 12.584], [6.639, 9.308, 8.257], [1.596, 1.596, 6.318], [10.357, 4.027, 14.527], [2.412, 4.269, 6.378], [4.184, 8.767, 12.194], [6.666, 1.422, 9.979], [9.667, 7.594, 6.015], [8.064, 9.692, 5.499], [2.282, 5.923, 9.808], [0.899, 9.18, 9.259], [7.376, 5.182, 8.509], [8.591, 5.935, 9.315], [8.758, 1.545, 17.305], [2.412, 4.409, 10.409], [4.728, 5.793, 22.542], [4.398, 7.543, 24.353], [3.249, 9.293, 23.927], [7.207, 4.043, 24.307], [8.61, 7.366, 20.318], [9.651, 7.546, 24.35], [7.249, 9.297, 22.347], [3.631, 9.323, 18.65], [0.586, 0.543, 22.82], [6.142, 9.23, 18.647], [5.842, 4.043, 22.828], [1.342, 6.322, 18.394], [3.252, 2.293, 23.924], [1.954, 4.049, 24.303], [3.924, 5.519, 19.46], [7.255, 5.787, 22.345], [0.079, 0.011, 16.338], [7.564, 9.175, 20.189], [4.725, 2.293, 22.534], [4.724, 9.296, 22.542], [9.976, 5.797, 22.537], [1.953, 0.543, 24.293], [9.65, 4.049, 24.353], [10.305, 0.52, 18.386], [6.056, 7.564, 20.696], [8.505, 5.794, 23.93], [5.84, 0.546, 22.832], [9.648, 0.539, 24.348], [8.504, 2.294, 23.935], [5.306, 8.839, 16.143], [2.0, 2.297, 22.341], [8.948, 3.693, 17.55], [7.216, 8.346, 16.914], [7.256, 2.294, 22.349], [10.161, 2.438, 19.36], [9.976, 2.297, 22.545], [0.802, 0.468, 20.681], [4.828, 7.528, 19.116], [9.97, 9.294, 22.532], [7.209, 7.543, 24.299], [3.504, 9.296, 16.518], [2.0, 9.29, 22.34], [2.004, 5.793, 22.34], [8.45, 2.329, 20.49], [7.748, 5.439, 20.216], [4.394, 0.548, 24.353], [2.091, 9.313, 20.21], [3.252, 5.792, 23.928], [9.54, 7.27, 16.604], [1.761, 2.216, 20.106], [2.089, 5.95, 20.301], [3.671, 2.894, 19.54], [1.288, 4.128, 20.639], [8.632, 8.897, 18.335], [0.591, 4.048, 22.826], [3.283, 0.535, 20.445], [1.957, 7.545, 24.297], [3.117, 1.764, 13.244], [5.146, 3.841, 17.856], [8.503, 9.293, 23.929], [7.206, 0.548, 24.308], [9.976, 7.405, 18.751], [1.676, 1.522, 18.205], [4.396, 4.039, 24.348], [0.59, 7.547, 22.822], [5.838, 7.545, 22.828], [0.741, 7.488, 20.639], [6.152, 0.4, 20.688], [8.831, 4.161, 21.159], [3.956, 0.7, 16.742], [0.779, 9.169, 18.664], [6.37, 6.603, 18.068], [3.404, 2.799, 16.901], [0.899, 0.363, 13.289], [5.807, 7.636, 13.861], [4.716, 3.508, 15.263], [7.021, 6.985, 15.402], [7.598, 3.32, 19.063], [4.697, 0.409, 13.246], [1.009, 3.145, 13.694], [8.762, 0.314, 20.014], [3.647, 7.129, 17.308], [10.37, 3.458, 16.026], [4.87, 0.596, 19.097], [4.898, 3.867, 13.285], [9.056, 0.805, 15.348], [1.587, 7.135, 15.932], [4.889, 5.832, 14.252], [8.74, 9.173, 12.412], [5.934, 5.196, 16.311], [5.888, 2.07, 13.32], [3.274, 7.656, 20.48], [5.857, 4.281, 20.575], [3.163, 6.786, 10.851], [2.529, 4.698, 16.713]]}, "run_times": ["melt and quench of 2 cells with the learned potential PET-MAD, 64 runs (167 atoms): 2,198 to 5,566 s each on 4 vCPUs (AMD EPYC, Intel Xeon).", "r²SCAN relaxation, 126 runs (167 atoms): 464 to 2,508 s each on 16 vCPUs (AMD EPYC, Intel Xeon).", "HSE06 single point, 4 runs (167 atoms): 649 to 1,400 s each on 16 vCPUs (AMD EPYC, Intel Xeon)."]}